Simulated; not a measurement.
{"formula": "LaAuSi", "space_group": "P-6m2", "property": "plasma frequency and Fermi velocity", "method": {"name": "r²SCAN", "program": "The DFT code and BoltzTraP2 26.3.1", "known_error": "In our tests on 28 metals, its plasma frequencies missed the measured ones by 13% in the median and were mostly too high, most of all in the magnets Fe and FeSn, at 1.7 and 2.6 times the measured."}, "notes": ["BoltzTraP2 interpolated the bands from 216 irreducible k-points. The sums over the Fermi surface are at 300 K, without spin–orbit coupling. The plasma frequency is Drude's, unscreened. All electrons are taken to have one mean free path λ, which isn't calculated. Correlations that make electrons heavier are left out."], "caution": "The crystal's structure or ground state is in some doubt; see the notes after the results.", "structure": {"cell": {"a": 4.34, "c": 4.313}, "sites": [["La", "1a", 0, 0, 0], ["Au", "1d", "1/3", "2/3", 0.5], ["Si", "1f", "2/3", "1/3", 0.5]], "relaxed_in": "r²SCAN", "starting_structure": "a calculated one from the Alexandria database"}, "values": {"plasma_frequency_eV": 3.02, "rms_fermi_velocity_1e5_m_per_s": 3.26, "resistivity_times_mean_free_path_1e-16_ohm_m2": 22.9, "lowest_plasma_frequency_eV": 2.34, "highest_plasma_frequency_eV": 3.31, "resistivity_times_mean_free_path_along_best_axis_1e-16_ohm_m2": 21.8, "resistivity_times_mean_free_path_along_worst_axis_1e-16_ohm_m2": 23.5}, "ground_state": {"method": "r²SCAN", "program": "dft", "energy_above_hull_meV_per_atom": 13, "magnetic_order": "none"}, "notes_on_the_results": {"notes": ["The plasma frequency is 3.31 eV in the ab plane and 2.34 along c, with a root mean square of 3.02. On their own k-mesh, these sums have 0.77 states per eV and atom at the Fermi level.", "The resistivity times λ is 23.5 × 10⁻¹⁶ Ω m² in the ab plane and 21.8 along c, with a harmonic mean of 22.9.", "The remaining notes are on the crystal's structure and ground state.", "The crystal lies 13 meV per atom above another structure of this formula, one built by analogy with a form of YAuSi, in space group P6_3/mmc."]}, "run_times": {"this_property": ["r²SCAN single point with band energies, 3 runs (3 atoms, 9×9×9 k-mesh): from 9 s (bands at 96 k-points) to 15 s (bands at 320 k-points) on 4 vCPUs (AMD EPYC), summing to 33 s.", "BoltzTraP2, band interpolation and Boltzmann transport, 2 runs (3 atoms, 4 bands): 7 s (96 irreducible k-points) and 7 s (216 irreducible k-points) on 4 vCPUs (AMD EPYC).", "Together these used 3.1 vCPU-minutes."]}}